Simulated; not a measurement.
{"formula": "LaAu2GaAl", "space_group": "P4/nmm", "property": "relaxed structure and formation energy", "method": {"name": "r²SCAN", "program": "our DFT code", "known_error": "On alloys and other crystals with few anions or none in our tests, it missed measured formation enthalpies by 0.05 eV per atom and volumes by 1.5% on average. Its competing phases and elements may have used any of our builds. Put on one zero, their energies agreed within 0.13 meV per atom in nine of ten, but about one magnetic run in fifty ended in another state."}, "notes": ["A learned potential took the relaxation's first steps, and DFT finished it. No distortion of lower symmetry was looked for, except any that an order of spins or orbitals brings, so the crystal may be unstable against one.", "The values with spin–orbit coupling rest on a further run, with no atom moved. All the others leave it out. In our tests on six compounds, our DFT code and VASP differed by 0.01 eV per atom on average in the coupling's effect on the formation energy.", "The hull is built from a list of measured and predicted phases of these elements, in the same method. Most of those were relaxed by a learned potential and then loosely by DFT, which in a few left the potential's cell as it was.", "In our tests the cohesive energies of 22 transition metals missed by 0.4 eV per atom on average, and a compound carries its elements' errors in proportion.", "The states at the Fermi level are averaged over about 0.1 eV.", "A label such as Au1 counts that element's sites, in the structure's order.", "The formation energy is relative to double hcp La, fcc Au, α-Ga and fcc Al.", "Our list of phases has no other structure of this formula, so none was compared."], "values": {"formation_energy_eV_per_atom": -0.805, "energy_above_hull_meV_per_atom": 0, "cohesive_energy_eV_per_atom": 4.25, "band_gap_eV": 0.0, "states_at_fermi_level_per_eV_per_atom": 0.53, "unenhanced_sommerfeld_coefficient_mJ_per_K2_per_mol_of_atoms": 1.25, "density_g_per_cm3": 10.05, "volume_Å3_per_atom": 20.81, "magnetic_order": "none", "formation_energy_with_spin_orbit_eV_per_atom": -0.833, "band_gap_with_spin_orbit_eV": 0.0, "states_at_fermi_level_with_spin_orbit_per_eV_per_atom": 0.52, "dimensions_of_bonding": 3, "is_polar": false, "nearest_neighbours_Å": {"Au–Ga": 2.55, "Au–Al": 2.59, "La–Ga": 3.35}, "neighbours": {"La": "4 Ga at 3.35 Å, 8 Au at 3.42 Å and 4 Al at 3.49 Å", "Au1": "4 Ga at 2.63 Å, 4 Au at 3.13 Å and 4 La at 3.42 Å [distorted cuboctahedron]", "Au2": "1 Ga at 2.55 Å, 4 Al at 2.59 Å and 4 La at 3.42 Å", "Ga": "5 Au (1 at 2.55 and 4 at 2.63 Å) and 4 La at 3.35 Å", "Al": "4 Au at 2.59 Å, 4 Al at 3.13 Å and 4 La at 3.49 Å"}, "lowest_mixture_of_other_formulas": [{"formula": "La2Au4Ga3Al", "space_group": "P-4m2", "share_of_atoms": 0.667, "formation_energy_eV_per_atom": -0.78, "structure_is_from": "Alexandria"}, {"formula": "LaAu2Al2", "space_group": "P4/nmm", "share_of_atoms": 0.333, "formation_energy_eV_per_atom": -0.83, "structure_is_by_analogy": true}], "energy_above_that_mixture_meV_per_atom": -8}, "structure": {"origin_choice": 2, "cell": {"a": 4.432, "c": 10.596}, "sites": [["La", "2c", 0.25, 0.25, 0.2453], ["Au", "2a", 0.75, 0.25, 0], ["Au", "2c", 0.25, 0.25, 0.6261], ["Ga", "2c", 0.25, 0.25, 0.8666], ["Al", "2b", 0.75, 0.25, 0.5]], "relaxed_in": "r²SCAN", "before_relaxation": {"source": "a calculated one from the Open Quantum Materials Database", "space_group": "P4/nmm", "origin_choice": 2, "cell": {"a": 4.471, "c": 10.601}, "sites": [["La", "2c", 0.25, 0.25, 0.2461], ["Au", "2a", 0.75, 0.25, 0], ["Au", "2c", 0.25, 0.25, 0.6251], ["Ga", "2c", 0.25, 0.25, 0.8656], ["Al", "2b", 0.75, 0.25, 0.5]]}}, "notes_on_the_results": {"notes": ["The relaxed crystal is itself among the listed phases, one from OQMD.", "No lower state came from starting with parallel or opposed spins."]}, "run_times": {"relaxation_and_ground_state": ["The learned potential PET-MAD, first guess at the structure, which DFT may not use (10 atoms): 13 s on 4 vCPUs (AMD EPYC).", "Our DFT code, r²SCAN single point, 9 runs: from 9 s (10 atoms, 144 k-points, light settings) to 32 s (20 atoms, 72 k-points, spin-polarised, light settings) on 4 vCPUs (AMD EPYC), summing to 2.7 min.", "Our DFT code, r²SCAN single point, 2 runs (20 atoms, 72 k-points, spin-polarised, light settings): 14 to 16 s each on 16 vCPUs (AMD EPYC).", "Our DFT code, r²SCAN relaxation (10 atoms, 196 k-points, 5 steps): 10 s on 16 vCPUs (AMD EPYC).", "Our DFT code, r²SCAN single point with band energies (10 atoms, 256 k-points, bands at 121 k-points): 10 s on 16 vCPUs (AMD EPYC).", "Our DFT code, r²SCAN single point with density of states (10 atoms, 147 k-points, 1,176-point k-mesh for the density of states): 11 s on 16 vCPUs (AMD EPYC).", "Our DFT code, r²SCAN+SOC single point with density of states (10 atoms, 147 k-points, 1,176-point k-mesh for the density of states): 25 s on 16 vCPUs (AMD EPYC).", "Together these used 35 vCPU-minutes."]}}